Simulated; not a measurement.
{"formula": "Ba3PdPt", "space_group": "C2/m", "property": "plasma frequency and Fermi velocity", "method": {"name": "r²SCAN", "program": "The DFT code and BoltzTraP2 26.3.1", "known_error": "In our tests on 28 metals, its plasma frequencies missed the measured ones by 13% in the median and were mostly too high, most of all in the magnets Fe and FeSn, at 1.7 and 2.6 times the measured."}, "notes": ["BoltzTraP2 interpolated the bands from 1202 irreducible k-points. The sums over the Fermi surface are at 300 K, without spin–orbit coupling. The plasma frequency is Drude's, unscreened. All electrons are taken to have one mean free path λ, which isn't calculated. Correlations that make electrons heavier are left out."], "structure": {"cell": {"a": 15.154, "b": 4.461, "c": 11.74, "beta": 102.19}, "sites": [["Ba", "4i", 0.114, 0, 0.2378], ["Ba", "4i", 0.1285, 0, 0.5887], ["Ba", "4i", 0.361, 0, 0.0983], ["Pd", "4i", 0.4843, 0, 0.6134], ["Pt", "4i", 0.2603, 0, 0.8324]], "relaxed_in": "r²SCAN", "starting_structure": "a calculated one from the Alexandria database"}, "values": {"plasma_frequency_eV": 1.91, "rms_fermi_velocity_1e5_m_per_s": 3.34, "resistivity_times_mean_free_path_1e-16_ohm_m2": 48.7, "lowest_plasma_frequency_eV": 1.59, "highest_plasma_frequency_eV": 2.07, "resistivity_times_mean_free_path_along_best_axis_1e-16_ohm_m2": 40.8, "resistivity_times_mean_free_path_along_worst_axis_1e-16_ohm_m2": 63.8}, "ground_state": {"method": "r²SCAN", "program": "dft", "energy_above_hull_meV_per_atom": 42, "magnetic_order": "none"}, "notes_on_the_results": {"notes": ["The plasma frequency is 2.07 eV at 6° from c, 2.03 along b and 1.59 at 6° from the normal to the bc plane, with a root mean square of 1.91. On their own k-mesh, these sums have 0.48 states per eV and atom at the Fermi level.", "The resistivity times λ is 40.8 × 10⁻¹⁶ Ω m² at 8° from c, 46.6 along b and 63.8 at 8° from the normal to the bc plane, with a harmonic mean of 48.7."]}, "run_times": {"this_property": ["r²SCAN single point with band energies, 7 runs (10 atoms, 144 k-points): from 13 s (bands at 64 k-points) to 56 s (bands at 1,202 k-points) on 16 vCPUs (AMD EPYC), summing to 3.4 min.", "BoltzTraP2, band interpolation and Boltzmann transport, 4 runs (10 atoms): from 3 s (4 bands, 64 irreducible k-points) to 9 s (5 bands, 1,202 irreducible k-points) on 4 vCPUs (AMD EPYC), summing to 18 s.", "Together these used 56 vCPU-minutes."]}}